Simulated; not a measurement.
{"formula": "TiCoPdZn", "space_group": "P4mm", "property": "relaxed structure and formation energy", "method": {"name": "r²SCAN", "program": "dft", "known_error": "On magnetic metals in our tests, it missed measured formation enthalpies by 0.08 eV per atom and volumes by 2% on average. Its competing phases and elements may have used any of our builds. Put on one zero, their energies agreed within 0.13 meV per atom in nine of ten, but about one magnetic run in fifty ended in another state."}, "notes": ["A learned potential took the relaxation's first steps, and DFT finished it. No distortion of lower symmetry was looked for, except any that an order of spins or orbitals brings, so the crystal may be unstable against one.", "The hull is built from a list of measured and predicted phases of these elements, in the same method. Most of those were relaxed by a learned potential and then loosely by DFT, which in a few left the potential's cell as it was.", "In our tests the cohesive energies of 22 transition metals missed by 0.4 eV per atom on average, and a compound carries its elements' errors in proportion.", "The states at the Fermi level are averaged over about 0.1 eV.", "Our list of phases has no other structure of this formula, so none was compared.", "r²SCAN puts the magnetic metals Cr, Fe and Co too low in energy beside many of their compounds, so one that has been made can seem unstable, most of all where that element is among its competing phases. In our tests, the formation energies of CoSb, Co₂P, Zr₂Co, HfCo₂, FeGe, FeSi and Cr₃Si lay about 0.1 to 0.2 eV per atom above measured ones, but those of Pt's alloys with Cr or Fe (CrPt₃, FePt, FePt₃ and Fe₃Pt) lay about as far below.", "r²SCAN can give a metal moments that are too large, or that the real one lacks, and can choose the wrong order."], "structure": {"cell": {"a": 3.047, "c": 5.897}, "sites": [["Ti", "1a", 0, 0, 0], ["Co", "1b", 0.5, 0.5, 0.2288], ["Pd", "1b", 0.5, 0.5, 0.7284], ["Zn", "1a", 0, 0, 0.4656]], "relaxed_in": "r²SCAN", "before_relaxation": {"source": "a calculated one from the Alexandria database", "space_group": "P4mm", "cell": {"a": 3.093, "c": 5.769}, "sites": [["Ti", "1a", 0, 0, 0], ["Co", "1b", 0.5, 0.5, 0.2184], ["Pd", "1b", 0.5, 0.5, 0.7236], ["Zn", "1a", 0, 0, 0.4638]]}}, "values": {"formation_energy_eV_per_atom": -0.437, "energy_above_hull_meV_per_atom": 65, "cohesive_energy_eV_per_atom": 4.18, "band_gap_eV": 0.0, "states_at_fermi_level_per_eV_per_atom": 0.4, "unenhanced_sommerfeld_coefficient_mJ_per_K2_per_mol_of_atoms": 0.95, "density_g_per_cm3": 8.45, "volume_Å3_per_atom": 13.68, "magnetic_order": "ferromagnetic", "kind_of_order_is_decided_in_this_method": true, "net_moment_μB_per_formula_unit": 1.0, "dimensions_of_bonding": 3, "is_polar": true, "nearest_neighbours_Å": {"Ti–Co": 2.54, "Co–Zn": 2.57, "Pd–Zn": 2.65}, "neighbours": {"Ti": "4 Co at 2.54 Å, 4 Pd at 2.68 Å, 1 Zn at 2.75 Å and 4 Ti at 3.05 Å", "Co": "4 Ti at 2.54 Å, 4 Zn at 2.57 Å and 2 Pd at 2.95 Å", "Pd": "4 Zn at 2.65 Å, 4 Ti at 2.68 Å, 2 Co at 2.95 Å and 4 Pd at 3.05 Å", "Zn": "4 Co at 2.57 Å, 4 Pd at 2.65 Å, 1 Ti at 2.75 Å and 4 Zn at 3.05 Å"}, "shortest_distances_of_other_pairs_Å": {"Co–Co": 3.05}, "lowest_mixture_of_other_formulas": [{"formula": "TiCo", "space_group": "Pm-3m", "share_of_atoms": 0.5, "formation_energy_eV_per_atom": -0.408, "structure_is_from": "the Materials Project"}, {"formula": "PdZn", "space_group": "P4/mmm", "share_of_atoms": 0.5, "formation_energy_eV_per_atom": -0.596, "structure_is_from": "the Materials Project"}], "energy_above_that_mixture_meV_per_atom": 65}, "notes_on_the_results": {"notes": ["The formation energy is relative to ω-Ti (lower in r²SCAN than its usual form), ferromagnetic fcc Co (lower in r²SCAN than its usual form), fcc Pd (ferromagnetic in r²SCAN, unlike the real metal; the moments lower that metal by about 10 meV per Pd atom) and hcp Zn."]}, "run_times": {"relaxation_and_ground_state": ["The learned potential PET-OMat, first guess at the structure, which DFT may not use (4 atoms): 12 s on 4 vCPUs (AMD EPYC).", "r²SCAN single point, 12 runs: from 7 s (4 atoms, 810 k-points, light settings) to 25 s (8 atoms, 400 k-points, spin-polarised, light settings) on 4 vCPUs (AMD EPYC), summing to 2.9 min.", "r²SCAN single point, 3 runs (spin-polarised): from 21 s (8 atoms, 784 k-points) to 37 s (16 atoms, 250 k-points, light settings) on 16 vCPUs, summing to 82 s.", "r²SCAN relaxation (4 atoms, 648 k-points, spin-polarised, 6 steps): 18 s on 4 vCPUs (AMD EPYC).", "r²SCAN relaxation, 3 runs (spin-polarised): from 18 s (8 atoms, 350 k-points, 7 steps) to 38 s (16 atoms, 225 k-points, 6 steps) on 16 vCPUs (AMD EPYC), summing to 77 s.", "r²SCAN single point with band energies (4 atoms, 3,872 k-points, bands at 342 k-points, spin-polarised): 41 s on 16 vCPUs (Intel Xeon).", "Together these used 67 vCPU-minutes."]}}